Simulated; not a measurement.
{"defect": "interstitial O", "place": "2.4 Å into the monoclinic ZrO₂ from interface 1, monoclinic ZrO₂(001) under amorphous SiO₂", "stack": "monoclinic ZrO₂(001) on amorphous SiO₂", "series": ["interstitial O beside site 227 in a stack of monoclinic HfO₂(001) on amorphous SiO₂, and in stacks of the same bonding, by the share of Zr among Hf and Zr"], "model": "The clean cell has 267 atoms and is 11.6 × 11.7 Å in the plane. It repeats 13 Å of monoclinic ZrO₂ and 14 Å of amorphous SiO₂, with no vacuum. The periodic stack has 13 Å of monoclinic ZrO₂(001), at its own lattice, and 14 Å of amorphous SiO₂, with two abrupt interfaces and no hydrogen. The glass was melted and quenched between the crystal's faces, with springs to keep the crystal whole, on the learned potential NEP89, and then annealed on the learned potential PET-MAD, while a restraint kept the layers from polarising along the normal. This one was chosen from 8 that r²SCAN relaxed, by their energies, gaps, built-in fields and odd coordinations. It was made with Hf, of which Zr then replaced all. r²SCAN aged it by keeping whichever of 419 local disturbances lowered it, and relaxed its atoms and its period. It is one model of many possible local structures.", "method": "Plane-wave PAW DFT in our DFT code, with waves that fade out about a cutoff of 510 eV and end at 561, the one k-point (¼, ¼, ¼) and 0.01 eV of Gaussian smearing. The meta-GGA r²SCAN and the screened hybrid HSE06 each relaxed all the atoms, at a fixed lattice. The learned potential PET-MAD, which knows no charge, relaxed 107 starts near this site and proposed 31 forms. Rough neutral single points, and then the relaxed states' orbitals, suggested which charges could be stable with the Fermi level between about -0.5 and 6.8 eV on HSE06's scale below. No charge past ±4 was tried, nor past ±2 in a cell that differs from the clean one only by an O atom or an added H. r²SCAN relaxed the likeliest forms, and some that were built by rule, with the charge +2, +1, 0, −1 or −2. In each charge that it held, it also relaxed any new form among the lowest two that another learned potential found from those forms and 32 or more distortions. That search had two rounds, whose starts and forms are counted together, repeats included. The second had more and other distortions, and handed up to twice as many forms to r²SCAN. HSE06 relaxed the lowest of them and further starts, with the charge +2, +1, 0, −1 or −2. Each charge's lowest state was then solved again, in every functional, with a free spin and a search for lower electronic states. A charge counts only if it stays at the defect. Its periodic images are removed by this study's own solution of Komsa and Pasquarello's model, with a Gaussian charge and a fitted dipole between layers of calculated permittivity, lined up at the far atoms. As a check, HSE06 relaxed each state again in a cell of twice the area, without that search. A layer's band edges are calculated apart, in the same functional on a k-mesh, and lined up by the potential at its inner atoms. They are the bulk material's, and lack a thin layer's confinement, though a monolayer's are those of the lone sheet. A crystal's have r²SCAN's shift from spin–orbit coupling, which nothing else has, and a glass's lie in the tails of its bands. No energy has vibrations or temperature.", "known_errors": "Against 10 measured levels of dangling bonds at Si and SiC under SiO₂, HSE06 was 0.58 eV off on average (28% of the gap). That failed our check, as it did no better between like cases than predicting no change. On Si its +1/0 levels were on average 0.31 eV too low (28%), and its 0/−1 levels 0.13 eV too high (12%). On SiC those of a C adatom over a second-layer C, which may not be the measured centre, were 2.01 eV too high (62%). Against 46 measured levels of main-group defects in bulk crystals, placed in the middle of such stacks' channels, HSE06 gave a value for 43, and was 0.13 eV off on average (7% of the gap). That missed our marks, but beat predicting no change between like cases. Against 24 measured levels of transition metals placed likewise, HSE06 was 0.18 eV off on average (13% of the gap). That passed our check. Against 9 measured levels in insulators, which are less surely assigned, HSE06 gave a value for 7, and was 0.54 eV off on average (8% of the insulator's calculated gap), mostly too low. That missed our marks, but beat predicting no change between like cases. Against 36 measured valence offsets at insulators, HSE06 was 0.73 eV off on average (36% of their size), mostly too low. That missed our marks, but beat predicting no change between like cases. HSE06's isotropic hyperfine couplings were a median of 22% from 9 measured ones. That missed our marks, but beat predicting no change between like cases. A 4×4 k-mesh moved r²SCAN's formation energies of seven defects by up to 0.03 eV (about 1%) in a stack on Si that is 12 Å wide, and a Si vacancy's by 0.18 eV (about 5%) in one of 11 Å. The search for forms had one round unless the method says two, and it can miss a lower one, above all in a glass. After one round, a harder search put some charge over 0.1 eV lower in r²SCAN in 18 of 70 random defects, by 0.55 eV on average (19% of those formation energies) and up to 1.3. After two, a third round did so in 8 of 50 others, by 0.47 eV on average (23% of those formation energies) and up to 1.0. A state with fewer than two unpaired electrons had our DFT code's light search for lower electronic states, and its standard one lowered none of 180 such states. In 139 defects, VASP's r²SCAN levels on the same structures differed by 0.02 eV on average (0.8% of the first layer's HSE06 gap).", "notes": ["In HSE06 these atoms have left their sites in the clean stack, by up to 2.3 Å: in charge +2, O249. The energies and levels of such a charge include that rearrangement.", "In HSE06's charge +1, 0, −1 and −2 the added atom has displaced one of the stack's own, which leaves O227 as the interstitial. ", "In HSE06's charge +2 the added atom has pushed one of the stack's own over 2 Å away. The place given is the added atom's, and the trap may lie several Å from it.", "A cell of twice the area moves HSE06's energy of charge +2 by +0.19 eV, so the values aren't converged to better than that.", "The defect may have further levels in its own layer's wider gap, since a charge whose orbital lies in the bands of monoclinic ZrO₂ can't be kept on it here.", "In charge +2 it lies 3.1 Å into the amorphous SiO₂ from interface 1, monoclinic ZrO₂(001) under amorphous SiO₂."], "conventions": "Edges, levels and orbitals count from each functional's own valence edge of monoclinic ZrO₂, where that layer comes nearest to the defect. A formation energy has the Fermi level there, and exchanges atoms with O₂ molecules. Atoms keep their numbers in the clean stack. The near atoms' places count from the defect's centre, with z across the layers. Each is at its periodic image nearest that, so a bond may cross the cell's edge. An IAO charge is an atom's charge in our DFT code's intrinsic atomic orbitals. A distortion includes any shift of whole layers against each other, which so small a cell can exaggerate.", "band_edges_eV": {"HSE06": {"monoclinic ZrO₂": {"valence": 0.0, "conduction": 5.21}, "amorphous SiO₂": {"valence": -0.54, "conduction": 6.94}}, "HISS": {"monoclinic ZrO₂": {"valence": 0.0, "conduction": 6.04}, "amorphous SiO₂": {"valence": -0.62, "conduction": 7.93}}, "TASK": {"monoclinic ZrO₂": {"valence": 0.0, "conduction": 4.91}, "amorphous SiO₂": {"valence": -0.45, "conduction": 8.05}}, "r²SCAN": {"monoclinic ZrO₂": {"valence": 0.0, "conduction": 4.15}, "amorphous SiO₂": {"valence": -0.39, "conduction": 5.97}}, "G₀W₀ from HSE06, in the bulk crystal, on HSE06's scale, with no like correction to the defect's levels": {"known_error": "G₀W₀'s edges aren't shown to be better than the hybrids'. It has no vertex terms or vibrations, its gap of Si is 1.41 eV, or 26% over the 1.12 measured at room temperature, and a start from r²SCAN made seven crystals' gaps 6 to 15% narrower.", "monoclinic ZrO₂": {"valence": -0.73, "conduction": 5.27}}}, "lowest held charges as the Fermi level rises through the gap of monoclinic ZrO₂": {"HSE06": ["+2", "0", "−2"], "HISS": ["+2", "0", "−2"], "TASK": ["+2", "−2"], "r²SCAN": ["+2", "0", "−2"]}, "charge_transition_levels": [{"charges": "+2/+1", "eV": {"HSE06": 3.36, "HISS": 3.77, "TASK": 4.19, "r²SCAN": 2.3}, "against monoclinic ZrO₂": {"in the gap": ["HSE06", "HISS", "TASK", "r²SCAN"]}, "in_HSE06": {"both_charges_can_be_the_lowest": false, "mass_weighted_distortion_angstrom_root_u": 25.1, "note": "The two charges differ in their bonds, so the distortion and any relaxation energy include that rebonding, which may have a barrier.", "from the edges of monoclinic ZrO₂, eV": {"over_valence": 3.36, "under_conduction": 1.85}, "from the edges of amorphous SiO₂, eV": {"over_valence": 3.89, "under_conduction": 3.58}, "eV in a cell of twice the area": 3.18}}, {"charges": "+2/0", "eV": {"HSE06": 2.21, "HISS": 2.71, "TASK": 2.29, "r²SCAN": 1.38}, "against monoclinic ZrO₂": {"in the gap": ["HSE06", "HISS", "TASK", "r²SCAN"]}, "in_HSE06": {"both_charges_can_be_the_lowest": true, "mass_weighted_distortion_angstrom_root_u": 25.8, "note": "The two charges differ in their bonds, so the distortion and any relaxation energy include that rebonding, which may have a barrier.", "from the edges of monoclinic ZrO₂, eV": {"over_valence": 2.21, "under_conduction": 3.0}, "from the edges of amorphous SiO₂, eV": {"over_valence": 2.75, "under_conduction": 4.72}, "eV in a cell of twice the area": 2.11}}, {"charges": "+1/0", "eV": {"HSE06": 1.07, "HISS": 1.66, "TASK": 0.39, "r²SCAN": 0.45}, "against monoclinic ZrO₂": {"in the gap": ["HSE06", "HISS", "TASK", "r²SCAN"]}, "in_HSE06": {"both_charges_can_be_the_lowest": false, "mass_weighted_distortion_angstrom_root_u": 3.8, "from the edges of monoclinic ZrO₂, eV": {"over_valence": 1.07, "under_conduction": 4.14}, "from the edges of amorphous SiO₂, eV": {"over_valence": 1.6, "under_conduction": 5.87}, "at the fixed atoms of charge +1": {"vertical_level_eV": 2.8, "relaxation_energy_eV": 1.74}, "at the fixed atoms of charge 0": {"vertical_level_eV": -0.02}, "eV in a cell of twice the area": 1.05}}, {"charges": "0/−1", "eV": {"HSE06": 2.49, "HISS": 3.05, "TASK": 2.02, "r²SCAN": 1.59}, "against monoclinic ZrO₂": {"in the gap": ["HSE06", "HISS", "TASK", "r²SCAN"]}, "in_HSE06": {"both_charges_can_be_the_lowest": false, "mass_weighted_distortion_angstrom_root_u": 7.6, "that without the shift of the whole monoclinic ZrO₂ against the rest": 6.8, "note": "The two charges differ in their bonds, so the distortion and any relaxation energy include that rebonding, which may have a barrier.", "from the edges of monoclinic ZrO₂, eV": {"over_valence": 2.49, "under_conduction": 2.72}, "from the edges of amorphous SiO₂, eV": {"over_valence": 3.03, "under_conduction": 4.45}, "at the fixed atoms of charge −1": {"vertical_level_eV": 0.18, "relaxation_energy_eV": 2.31}, "eV in a cell of twice the area": 2.53}}, {"charges": "0/−2", "eV": {"HSE06": 2.25, "HISS": 2.77, "TASK": 1.69, "r²SCAN": 1.47}, "against monoclinic ZrO₂": {"in the gap": ["HSE06", "HISS", "TASK", "r²SCAN"]}, "in_HSE06": {"both_charges_can_be_the_lowest": true, "mass_weighted_distortion_angstrom_root_u": 10.3, "that without the shift of the whole monoclinic ZrO₂ against the rest": 9.2, "note": "The two charges differ in their bonds, so the distortion and any relaxation energy include that rebonding, which may have a barrier.", "from the edges of monoclinic ZrO₂, eV": {"over_valence": 2.25, "under_conduction": 2.96}, "from the edges of amorphous SiO₂, eV": {"over_valence": 2.78, "under_conduction": 4.69}, "eV in a cell of twice the area": 2.29}}, {"charges": "−1/−2", "eV": {"HSE06": 2.0, "HISS": 2.49, "TASK": 1.35, "r²SCAN": 1.34}, "against monoclinic ZrO₂": {"in the gap": ["HSE06", "HISS", "TASK", "r²SCAN"]}, "in_HSE06": {"both_charges_can_be_the_lowest": false, "mass_weighted_distortion_angstrom_root_u": 3.5, "from the edges of monoclinic ZrO₂, eV": {"over_valence": 2.0, "under_conduction": 3.2}, "from the edges of amorphous SiO₂, eV": {"over_valence": 2.54, "under_conduction": 4.93}, "at the fixed atoms of charge −1": {"vertical_level_eV": 3.72, "relaxation_energy_eV": 1.71}, "at the fixed atoms of charge −2": {"vertical_level_eV": 0.57, "relaxation_energy_eV": 1.43}, "eV in a cell of twice the area": 2.04}}], "U = E(q+1) + E(q−1) − 2E(q), in eV, by q": {"+1": {"HSE06": -2.29, "HISS": -2.1, "TASK": -3.79, "r²SCAN": -1.86}, "0": {"HSE06": 1.42, "HISS": 1.38, "TASK": 1.63, "r²SCAN": 1.14}, "−1": {"HSE06": -0.49, "HISS": -0.56, "TASK": -0.67, "r²SCAN": -0.25}}, "charge_states": [{"charge": "+2", "formation_energy_eV": {"HSE06": -3.49, "HISS": -4.54, "r²SCAN": -2.0}, "in_HSE06": {"net_spin_moment_mu_B": 2, "atoms": [{"atom": "O268", "bonds_angstrom": {"O149": 1.191}, "iao_charge": 0.02}, {"atom": "O149", "bonds_angstrom": {"O268": 1.191}, "iao_charge": 0.0, "iao_charge_in_the_clean_stack": -0.88}, {"atom": "Zr44", "bonds_angstrom": {"O191": 1.906, "O121": 2.05, "O97": 2.098, "O118": 2.103, "O135": 2.178, "O104": 2.389, "O249": 2.682}, "iao_charge": 1.61, "iao_charge_in_the_clean_stack": 1.6}, {"atom": "Zr45", "bonds_angstrom": {"O98": 2.01, "O255": 2.073, "O124": 2.116, "O117": 2.121, "O138": 2.231, "O106": 2.308}, "iao_charge": 1.66, "iao_charge_in_the_clean_stack": 1.62}, {"atom": "O249", "bonds_angstrom": {"Si161": 1.593, "Zr46": 2.015, "Zr44": 2.682}, "bond_angles_degrees": [97.9, 127.2, 132.4], "iao_charge": -0.86, "iao_charge_in_the_clean_stack": -0.71}, {"atom": "Zr46", "bonds_angstrom": {"O122": 1.954, "O249": 2.015, "O118": 2.048, "O227": 2.1, "O94": 2.169, "O106": 2.367}, "iao_charge": 1.62, "iao_charge_in_the_clean_stack": 1.61}, {"atom": "Si161", "bonds_angstrom": {"O249": 1.593, "O267": 1.612, "O211": 1.627, "O146": 1.682}, "bond_angles_degrees": [104.6, 108.2, 108.9, 109.3, 111.8, 113.7], "iao_charge": 1.77, "iao_charge_in_the_clean_stack": 1.77}], "new_bonds_angstrom": {"Zr44–O249": 2.68, "Zr46–O94": 2.17, "O149–O268": 1.19, "Si161–O249": 1.59}, "broken_bonds_angstrom": {"Zr44–O149": 5.5, "Zr45–O249": 3.94, "Zr46–O149": 4.85, "O149–Si161": 3.54}, "largest_move_of_a_host_atom_angstrom": {"within 5 Å": 3.55, "beyond": 0.75}, "hirshfeld_spins": {"O268": 0.99, "O149": 0.98}, "hyperfine_couplings_MHz": [{"atom": "O268", "isotope": "O-17", "isotropic": -40.7, "principal_values": [-90.6, -87.7, 56.2]}, {"atom": "O149", "isotope": "O-17", "isotropic": -39.9, "principal_values": [-88.2, -86.4, 54.9]}, {"atom": "Si160", "isotope": "Si-29", "isotropic": 0.0, "principal_values": [-0.7, 0.3, 0.3]}, {"atom": "Si161", "isotope": "Si-29", "isotropic": 0.0, "principal_values": [-0.6, 0.2, 0.3]}], "localised_orbitals": [{"eV": -0.02, "spin": "up", "filling": 1.0, "share_on_the_near_atoms": 0.99, "largest_shares": {"O149": 0.49, "O268": 0.49}}, {"eV": 0.03, "spin": "up", "filling": 1.0, "share_on_the_near_atoms": 0.99, "largest_shares": {"O268": 0.49, "O149": 0.48}}, {"eV": 5.2, "spin": "down", "filling": 0.0, "share_on_the_near_atoms": 0.54, "largest_shares": {"O268": 0.26, "O149": 0.26}}], "included_correction_for_periodic_images_eV": -0.01, "near_atoms_angstrom": {"O227": [-0.08, 0.52, -0.24], "Si152": [-1.52, 0.5, 0.55], "Zr46": [0.72, -0.77, -1.69], "O249": [2.14, -1.0, -0.28], "O233": [-2.47, -0.56, -0.29], "O237": [-1.65, 0.4, 2.15], "O211": [0.69, -2.12, 1.65], "O145": [-2.14, 1.86, -0.1], "O122": [-0.75, -2.03, -1.87], "Zr41": [-0.46, 2.42, -1.53], "Si161": [2.18, -1.84, 1.07], "O94": [0.03, 0.82, -2.99], "O149": [1.28, 1.16, 2.73], "O130": [1.59, 2.55, -1.96], "O118": [2.41, -0.28, -2.75], "O265": [-0.28, 3.77, -0.08], "O267": [3.08, -1.16, 2.23], "O268": [2.33, 1.68, 2.94], "O106": [1.5, -2.74, -2.75], "O146": [2.81, -3.36, 0.75], "Zr44": [4.24, -0.15, -1.72], "O135": [4.35, 1.54, -0.36], "O191": [4.66, -1.77, -0.82], "O104": [3.86, 1.89, -2.91], "Zr45": [1.89, -4.7, -1.61], "O117": [-0.04, -4.98, -2.46], "O121": [-5.36, 0.29, -2.14], "O138": [0.74, -5.73, 0.0], "O97": [4.62, -1.16, -3.52], "O124": [3.84, -4.06, -2.13], "O255": [3.3, 5.55, -0.78], "O98": [2.37, 5.82, -3.24]}}, "change of HSE06's formation energy in a cell of twice the area, eV": 0.19, "higher_forms_without_the_electronic_search": {"r²SCAN": [{"eV_higher": 0.05, "net_spin_moment_mu_B": 2, "new_bonds_angstrom": {"Zr44–O249": 2.56, "Zr46–O94": 2.16, "O149–O268": 1.21, "Si161–O249": 1.6}, "broken_bonds_angstrom": {"Zr44–O149": 6.32, "Zr45–O249": 3.97, "Zr46–O149": 5.5, "O149–Si161": 3.8}}, {"eV_higher": 1.66, "net_spin_moment_mu_B": 0, "new_bonds_angstrom": {"Zr44–O249": 2.56, "Zr46–O94": 2.16, "O149–O268": 1.21, "Si161–O249": 1.6}, "broken_bonds_angstrom": {"Zr44–O149": 5.27, "Zr45–O249": 3.97, "Zr46–O149": 4.7, "O149–Si161": 3.48}}, {"eV_higher": 2.28, "net_spin_moment_mu_B": 0, "new_bonds_angstrom": {"Zr45–O146": 2.54, "Zr46–O94": 2.32, "O133–Si171": 2.08, "O149–O268": 1.24, "Si161–O249": 1.6}, "broken_bonds_angstrom": {"Zr41–O227": 3.43, "O149–Si161": 3.49}}, {"eV_higher": 2.62, "net_spin_moment_mu_B": 0, "new_bonds_angstrom": {"Zr44–O268": 2.23, "Zr45–O146": 2.79, "Zr46–O94": 2.7, "O149–O268": 1.43, "Si161–O249": 1.78, "O191–O268": 1.46}, "broken_bonds_angstrom": {"Zr44–O149": 2.95}}]}}, {"charge": "+1", "formation_energy_eV": {"HSE06": -0.14, "HISS": -0.78, "r²SCAN": 0.31}, "in_HSE06": {"net_spin_moment_mu_B": 1, "atoms": [{"atom": "O268", "bonds_angstrom": {"Si152": 1.597, "Zr46": 2.055}, "bond_angles_degrees": [135.6], "iao_charge": -0.88}, {"atom": "O249", "bonds_angstrom": {"Zr46": 2.13, "Zr45": 2.157}, "bond_angles_degrees": [119.3], "iao_charge": -0.47, "iao_charge_in_the_clean_stack": -0.71}, {"atom": "Si152", "bonds_angstrom": {"O268": 1.597, "O237": 1.62, "O145": 1.635, "O233": 1.665}, "bond_angles_degrees": [94.6, 103.9, 108.5, 112.5, 116.1, 118.1], "iao_charge": 1.76, "iao_charge_in_the_clean_stack": 1.75}, {"atom": "O227", "bonds_angstrom": {"O94": 1.434, "Zr41": 2.189, "Zr46": 2.311, "Zr32": 2.32}, "bond_angles_degrees": [65.4, 75.5, 106.1, 115.3, 131.3, 137.9], "iao_charge": -0.42, "iao_charge_in_the_clean_stack": -0.9}], "new_bonds_angstrom": {"Zr32–O227": 2.32, "Zr46–O268": 2.05, "O94–O227": 1.43, "Si152–O268": 1.6}, "broken_bonds_angstrom": {"Si152–O227": 3.29}, "largest_move_of_a_host_atom_angstrom": {"within 5 Å": 2.21, "beyond": 0.14}, "hirshfeld_spins": {"O249": 0.78}, "hyperfine_couplings_MHz": [{"atom": "O249", "isotope": "O-17", "isotropic": -42.3, "principal_values": [-297.2, 84.8, 85.4]}, {"atom": "O122", "isotope": "O-17", "isotropic": -25.3, "principal_values": [-62.7, -6.8, -6.5]}, {"atom": "O146", "isotope": "O-17", "isotropic": -15.8, "principal_values": [-30.4, -8.6, -8.5]}, {"atom": "Zr45", "isotope": "Zr-91", "isotropic": 11.0, "principal_values": [9.0, 11.3, 12.7]}], "localised_orbitals": [{"eV": 2.44, "spin": "down", "filling": 0.0, "share_on_the_near_atoms": 0.83, "largest_shares": {"O249": 0.68}}], "included_correction_for_periodic_images_eV": 0.04, "near_atoms_angstrom": {"O268": [0.01, 0.14, 0.0], "Si152": [-1.47, 0.35, 0.57], "Zr46": [0.89, -1.11, -1.38], "O227": [-0.36, 0.46, -2.52], "O149": [2.47, -0.82, -0.07], "O233": [-2.51, -0.64, -0.27], "O145": [-1.98, 1.72, -0.16], "O237": [-1.67, 0.39, 2.17], "O211": [0.94, -1.94, 1.9], "Zr41": [-0.46, 2.44, -1.59], "O122": [-0.79, -2.1, -1.93], "O249": [0.89, -3.04, -0.48], "Si161": [2.42, -1.68, 1.29], "O118": [2.29, -0.25, -2.65], "O130": [1.6, 2.5, -1.93], "O265": [-0.32, 3.69, -0.07], "O94": [-0.01, 1.37, -3.57], "Zr32": [-1.85, 0.51, -4.3], "Zr45": [1.84, -4.68, -1.51]}}, "change of HSE06's formation energy in a cell of twice the area, eV": 0.01, "higher_forms_without_the_electronic_search": {"r²SCAN": [{"eV_higher": 0.29, "net_spin_moment_mu_B": 1, "new_bonds_angstrom": {"Zr45–O146": 2.71, "Zr46–O94": 2.43, "O149–O268": 1.31, "Si161–O249": 1.7, "Si161–O268": 1.91}, "broken_bonds_angstrom": {"O149–Si161": 2.75}}, {"eV_higher": 0.32, "net_spin_moment_mu_B": 1, "new_bonds_angstrom": {"Zr45–O146": 2.75, "Zr46–O94": 2.58, "O149–O268": 1.33, "Si161–O249": 1.73}, "broken_bonds_angstrom": {"Zr44–O149": 2.95}}, {"eV_higher": 0.42, "net_spin_moment_mu_B": 1, "new_bonds_angstrom": {"Zr44–O268": 2.45, "Zr45–O146": 2.64, "Zr46–O94": 2.52, "O133–Si171": 2.09, "O149–O268": 1.31, "Si161–O249": 1.73}, "broken_bonds_angstrom": {"Zr44–O149": 3.04}}, {"eV_higher": 1.06, "net_spin_moment_mu_B": 1, "new_bonds_angstrom": {"O149–O268": 1.33, "Si161–O268": 1.7}, "broken_bonds_angstrom": {"O149–Si161": 2.55}}]}}, {"charge": "0", "formation_energy_eV": {"HSE06": 0.93, "HISS": 0.89, "r²SCAN": 0.75}, "in_HSE06": {"net_spin_moment_mu_B": 0, "atoms": [{"atom": "O268", "bonds_angstrom": {"Si152": 1.586, "Zr46": 2.071}, "bond_angles_degrees": [138.3], "iao_charge": -0.89}, {"atom": "Si152", "bonds_angstrom": {"O268": 1.586, "O237": 1.627, "O145": 1.636, "O233": 1.666}, "bond_angles_degrees": [94.2, 105.8, 108.9, 111.0, 116.2, 117.9], "iao_charge": 1.75, "iao_charge_in_the_clean_stack": 1.75}, {"atom": "O227", "bonds_angstrom": {"O94": 1.441, "Zr41": 2.182, "Zr32": 2.282, "Zr46": 2.507}, "bond_angles_degrees": [66.3, 74.3, 106.3, 115.9, 133.1, 136.8], "iao_charge": -0.42, "iao_charge_in_the_clean_stack": -0.9}], "new_bonds_angstrom": {"Zr32–O227": 2.28, "Zr46–O268": 2.07, "O94–O227": 1.44, "Si152–O268": 1.59}, "broken_bonds_angstrom": {"Si152–O227": 3.29}, "largest_move_of_a_host_atom_angstrom": {"within 5 Å": 2.24, "beyond": 0.11}, "included_correction_for_periodic_images_eV": 0.0, "near_atoms_angstrom": {"O268": [0.0, 0.0, 0.0], "Si152": [-1.46, 0.29, 0.55], "Zr46": [0.92, -1.3, -1.32], "O145": [-1.95, 1.67, -0.18], "O227": [-0.38, 0.45, -2.56], "O233": [-2.55, -0.67, -0.26], "O149": [2.55, -0.75, -0.03], "O237": [-1.65, 0.39, 2.16], "O211": [1.01, -1.97, 1.92], "Zr41": [-0.47, 2.41, -1.61], "O122": [-0.85, -2.07, -1.98], "Si161": [2.5, -1.68, 1.28], "O249": [1.23, -3.05, -0.49], "O118": [2.28, -0.29, -2.63], "O130": [1.59, 2.5, -1.93], "O265": [-0.34, 3.66, -0.07], "O94": [-0.03, 1.39, -3.59], "Zr32": [-1.86, 0.5, -4.29]}}, "change of HSE06's formation energy in a cell of twice the area, eV": -0.01, "higher_forms_without_the_electronic_search": {"HSE06": [{"eV_higher": 0.07, "net_spin_moment_mu_B": 0, "new_bonds_angstrom": {"Zr41–O268": 2.16, "Zr46–O268": 2.15, "O227–O268": 1.44}, "broken_bonds_angstrom": {"Zr41–O227": 3.15}}], "r²SCAN": [{"eV_higher": 0.19, "net_spin_moment_mu_B": 0, "new_bonds_angstrom": {"Zr41–O268": 2.15, "Zr46–O268": 2.15, "O227–O268": 1.47}, "broken_bonds_angstrom": {"Zr41–O227": 3.16}}, {"eV_higher": 0.41, "net_spin_moment_mu_B": 0, "new_bonds_angstrom": {"Si152–O268": 1.65, "O237–O268": 1.47}, "broken_bonds_angstrom": {"Si152–O237": 2.51}}, {"eV_higher": 0.72, "net_spin_moment_mu_B": 0, "new_bonds_angstrom": {"Zr45–O146": 2.77, "Zr46–O94": 2.58, "O149–O268": 1.43, "Si161–O249": 1.76, "Si161–O268": 1.7}, "broken_bonds_angstrom": {"O149–Si161": 2.67}}, {"eV_higher": 0.94, "net_spin_moment_mu_B": 0, "new_bonds_angstrom": {"Zr44–O268": 2.13, "Zr45–O146": 2.61, "Zr46–O94": 2.62, "O133–Si171": 2.09, "O149–O268": 1.43, "Si161–O249": 1.78}}, {"eV_higher": 0.98, "net_spin_moment_mu_B": 2, "new_bonds_angstrom": {"Zr32–O227": 2.26, "Zr46–O268": 2.05, "Si152–O268": 1.59, "Si161–O249": 1.83}, "broken_bonds_angstrom": {"Si152–O227": 3.12}}, {"eV_higher": 1.14, "net_spin_moment_mu_B": 0, "new_bonds_angstrom": {"Zr45–O146": 2.69, "Zr46–O268": 2.14, "O133–Si171": 2.06, "O149–O268": 1.51, "Si161–O249": 1.79, "Si161–O268": 1.78}}, {"eV_higher": 1.18, "net_spin_moment_mu_B": 0, "new_bonds_angstrom": {"Zr44–O268": 2.14, "O149–O268": 1.45}, "broken_bonds_angstrom": {"Zr44–O149": 2.91}}, {"eV_higher": 1.44, "net_spin_moment_mu_B": 0, "new_bonds_angstrom": {"O149–O268": 1.51, "Si161–O268": 1.7}}]}}, {"charge": "−1", "formation_energy_eV": {"HSE06": 3.42, "HISS": 3.94, "r²SCAN": 2.35}, "in_HSE06": {"net_spin_moment_mu_B": 1, "atoms": [{"atom": "O268", "bonds_angstrom": {"Si152": 1.582, "Zr46": 2.053}, "bond_angles_degrees": [134.3], "iao_charge": -0.87}, {"atom": "O227", "bonds_angstrom": {"Zr41": 2.129, "Zr46": 2.211, "Zr32": 2.245}, "bond_angles_degrees": [101.0, 120.4, 137.8], "iao_charge": -0.61, "iao_charge_in_the_clean_stack": -0.9}, {"atom": "O94", "bonds_angstrom": {"Zr32": 2.099, "Zr40": 2.112, "Zr41": 2.258}, "bond_angles_degrees": [101.5, 102.9, 138.8], "iao_charge": -0.64, "iao_charge_in_the_clean_stack": -0.81}, {"atom": "Si152", "bonds_angstrom": {"O268": 1.582, "O237": 1.632, "O145": 1.636, "O233": 1.667}, "bond_angles_degrees": [94.3, 108.1, 109.9, 110.7, 115.0, 116.4], "iao_charge": 1.75, "iao_charge_in_the_clean_stack": 1.75}], "new_bonds_angstrom": {"Zr32–O227": 2.25, "Zr46–O268": 2.05, "Si152–O268": 1.58, "Si161–O249": 1.84}, "broken_bonds_angstrom": {"Si152–O227": 3.11}, "largest_move_of_a_host_atom_angstrom": {"within 5 Å": 2.07, "beyond": 0.33}, "hirshfeld_spins": {"O227": 0.51, "O94": 0.42}, "hyperfine_couplings_MHz": [{"atom": "O227", "isotope": "O-17", "isotropic": -68.3, "principal_values": [-248.1, 21.2, 22.0]}, {"atom": "O94", "isotope": "O-17", "isotropic": -55.0, "principal_values": [-205.1, 19.7, 20.3]}, {"atom": "O83", "isotope": "O-17", "isotropic": -6.2, "principal_values": [-13.1, -2.8, -2.6]}, {"atom": "O268", "isotope": "O-17", "isotropic": -1.8, "principal_values": [-10.3, 2.4, 2.4]}], "localised_orbitals": [{"eV": 3.58, "spin": "down", "filling": 0.0, "share_on_the_near_atoms": 0.54, "largest_shares": {"O227": 0.44, "O94": 0.36}}], "included_correction_for_periodic_images_eV": 0.06, "near_atoms_angstrom": {"O268": [0.05, -0.06, 0.16], "Si152": [-1.43, 0.3, 0.59], "Zr46": [0.88, -1.09, -1.41], "O227": [-0.45, 0.4, -2.36], "O145": [-1.87, 1.67, -0.18], "O233": [-2.51, -0.67, -0.23], "O149": [2.56, -0.78, -0.19], "O237": [-1.7, 0.42, 2.2], "Zr41": [-0.46, 2.42, -1.69], "O122": [-0.79, -2.15, -1.93], "O211": [0.93, -2.16, 1.86], "Si161": [2.31, -2.01, 0.93], "O249": [1.38, -2.85, -0.42], "O118": [2.28, -0.21, -2.71], "O130": [1.61, 2.52, -1.93], "O265": [-0.29, 3.7, -0.12], "O94": [-0.05, 1.78, -3.81], "Zr32": [-1.71, 0.57, -4.21], "Zr40": [2.06, 1.66, -3.87]}}, "change of HSE06's formation energy in a cell of twice the area, eV": 0.03, "higher_forms_without_the_electronic_search": {"HSE06": [{"eV_higher": 0.05, "net_spin_moment_mu_B": 1, "new_bonds_angstrom": {"Zr32–O227": 2.26, "Zr46–O268": 2.05, "Si152–O268": 1.58}, "broken_bonds_angstrom": {"Si152–O227": 3.1}}], "r²SCAN": [{"eV_higher": 0.04, "net_spin_moment_mu_B": 1, "new_bonds_angstrom": {"Zr32–O227": 2.25, "Zr46–O268": 2.07, "Si152–O268": 1.58}, "broken_bonds_angstrom": {"Si152–O227": 3.12}}, {"eV_higher": 0.41, "net_spin_moment_mu_B": 1, "new_bonds_angstrom": {"Zr46–O268": 2.34, "Si152–O268": 1.76}}, {"eV_higher": 0.55, "net_spin_moment_mu_B": 1, "new_bonds_angstrom": {"Zr46–O268": 2.12, "Si152–O268": 1.58}, "broken_bonds_angstrom": {"Si152–O227": 2.77}}, {"eV_higher": 0.61, "net_spin_moment_mu_B": 1, "new_bonds_angstrom": {"Zr46–O268": 2.13, "Si152–O268": 1.59, "Si161–O249": 1.89}, "broken_bonds_angstrom": {"Si152–O227": 2.82}}]}}, {"charge": "−2", "formation_energy_eV": {"HSE06": 5.43, "HISS": 6.42, "r²SCAN": 3.69}, "in_HSE06": {"net_spin_moment_mu_B": 0, "atoms": [{"atom": "O268", "bonds_angstrom": {"Si152": 1.578, "Zr46": 2.061}, "bond_angles_degrees": [128.2], "iao_charge": -0.88}, {"atom": "Si152", "bonds_angstrom": {"O268": 1.578, "O145": 1.635, "O237": 1.64, "O233": 1.671}, "bond_angles_degrees": [94.5, 109.7, 111.1, 111.4, 114.1, 114.5], "iao_charge": 1.75, "iao_charge_in_the_clean_stack": 1.75}, {"atom": "O227", "bonds_angstrom": {"Zr41": 2.056, "Zr46": 2.068, "Zr32": 2.217}, "bond_angles_degrees": [97.6, 123.4, 135.6], "iao_charge": -0.8, "iao_charge_in_the_clean_stack": -0.9}], "new_bonds_angstrom": {"Zr32–O227": 2.22, "Zr46–O268": 2.06, "Si152–O268": 1.58, "Si161–O249": 1.8}, "broken_bonds_angstrom": {"Si152–O227": 3.02}, "largest_move_of_a_host_atom_angstrom": {"within 5 Å": 1.96, "beyond": 0.4}, "localised_orbitals": [{"eV": 0.9, "spin": "both", "filling": 1.0, "share_on_the_near_atoms": 0.75, "largest_shares": {"O249": 0.24, "O211": 0.18, "O149": 0.16, "O267": 0.12}}], "included_correction_for_periodic_images_eV": 0.17, "near_atoms_angstrom": {"O268": [0.07, -0.11, 0.29], "Si152": [-1.42, 0.29, 0.62], "Zr46": [0.8, -1.01, -1.41], "O227": [-0.48, 0.39, -2.24], "O145": [-1.86, 1.66, -0.15], "O233": [-2.5, -0.69, -0.2], "O149": [2.54, -0.77, -0.23], "O237": [-1.73, 0.44, 2.23], "Zr41": [-0.45, 2.38, -1.72], "O122": [-0.78, -2.2, -1.91], "O211": [0.95, -2.17, 1.9], "O249": [1.34, -2.83, -0.4], "Si161": [2.28, -2.0, 0.89], "O118": [2.26, -0.19, -2.74], "O130": [1.59, 2.51, -1.96], "O265": [-0.3, 3.69, -0.15], "O94": [-0.07, 1.96, -4.0], "Zr32": [-1.59, 0.6, -4.14]}}, "change of HSE06's formation energy in a cell of twice the area, eV": 0.07, "higher_forms_without_the_electronic_search": {"r²SCAN": [{"eV_higher": 0.93, "net_spin_moment_mu_B": 0, "new_bonds_angstrom": {"Zr46–O268": 2.06, "Si152–O268": 1.56}, "broken_bonds_angstrom": {"Si152–O227": 2.93}}]}}], "to_add_to_HSE06's_formation_energies_eV": {"with O from amorphous SiO₂ that is in equilibrium with the element Si": 4.29}, "agreement_of_the_functionals": {"formation_energies_of_one_sign": "4 of 5"}, "run_times": ["r²SCAN relaxation in our DFT code, 43 runs (267 to 268 atoms): 86 to 2,017 s each on 16 vCPUs (AMD EPYC, AMD EPYC 9755, Intel Xeon, Intel Xeon 6975P-C).", "search of the defect's forms with the learned potential PET-MAD, 2 runs (268 atoms): 442 to 928 s each on 16 vCPUs (AMD EPYC, Intel Xeon).", "r²SCAN single point with a search for lower states in our DFT code, 7 runs (267 to 268 atoms): 244 to 877 s each on 16 vCPUs (AMD EPYC, Intel Xeon).", "r²SCAN rough single points on the proposed forms in our DFT code, 8 runs (268 atoms): 110 to 415 s each on 16 vCPUs (AMD EPYC, AMD EPYC 9755, Intel Xeon).", "relaxations with a learned potential, and not DFT, 10 runs (268 atoms): 8 to 28 s each on one shared H100.", "HSE06 relaxation in our DFT code, 4 runs (267 to 268 atoms): 598 to 1,246 s each on 16 vCPUs (AMD EPYC, Intel Xeon).", "HSE06 single point with a search for lower states in our DFT code, 11 runs (267 to 268 atoms): 864 to 4,287 s each on 32 vCPUs (AMD EPYC, Intel Xeon).", "HSE06 relaxation in our DFT code, 4 runs (268 atoms): 664 to 930 s each on 32 vCPUs (AMD EPYC, Intel Xeon).", "HISS single point with a search for lower states in our DFT code, 5 runs (268 atoms): 1,111 to 2,665 s each on 32 vCPUs (AMD EPYC, Intel Xeon).", "HISS single point with a search for lower states in our DFT code (267 atoms): 72 s on one H100.", "TASK single point with a search for lower states in our DFT code, 6 runs (267 to 268 atoms): 221 to 665 s each on 16 vCPUs (AMD EPYC, Intel Xeon).", "HSE06 relaxation in our DFT code (534 atoms): 2,003 s on 60 vCPUs (Intel Xeon).", "HSE06 relaxation in our DFT code, 5 runs (535 atoms): 56 to 129 s each on one H100."]}